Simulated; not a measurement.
{"series": "The cleavage of fcc Al", "what_changes": "the plane", "about": "These values are gathered from the members' own records, and the series may have further members that aren't given here. A pair of members is compared in the methods that have both. The methods disagree on it if two put it in opposite orders, each by more than any stated margin, and it's otherwise too close to tell if one is within that margin. Signs are counted likewise. A percentage is null where the mean size is within the margin. Agreement between methods doesn't show that they're right.", "quantities": [{"quantity": "the lowest relaxed work of separation, in J/m²", "methods_and_checks": ["The work of separation is the energy to part the crystal at a cut, per unit area, and so is the sum of the two new faces' energies. The rigid one moves the two sides apart with no atom relaxed, and the traction is its slope with the opening. r²SCAN relaxed a member in VASP 6.6.1 (a patched build), and any other functional is a single point on its structures, strained to its own lattice but for HSE06 and r²SCAN+rVV10. The main method missed its check against published measurements, most of them taken from abstracts or at second hand: Griffith's toughness was off by 64% (1.3 MPa√m) at the median of 12 measured planes of metallic crystals, and too low in 9, as plastic flow adds to the real one, and the order was right in 60% of the pairs whose measurements differ by over 30%. The plane of lowest toughness was one that is seen to cleave most readily in 36 of 47 crystals."], "members": [{"member": "(1 1 1)", "r2SCAN": 1.884, "PBEsol": 1.945, "RPBE": 1.505, "r2SCAN+rVV10": 2.2}, {"member": "(1 0 0)", "r2SCAN": 2.17, "PBEsol": 2.19, "RPBE": 1.728, "r2SCAN+rVV10": 2.48}, {"member": "(1 1 0)", "r2SCAN": 2.29, "PBEsol": 2.35, "RPBE": 1.855, "r2SCAN+rVV10": 2.61}, {"member": "(3 1 1)", "r2SCAN": 2.26, "PBEsol": 2.29, "RPBE": 1.797, "r2SCAN+rVV10": 2.58}, {"member": "(2 1 0)", "r2SCAN": 2.37, "PBEsol": 2.41, "RPBE": 1.898, "r2SCAN+rVV10": 2.68}, {"member": "(2 1 1)", "r2SCAN": 2.2, "PBEsol": 2.24, "RPBE": 1.748, "r2SCAN+rVV10": 2.52}, {"member": "(3 1 0)", "r2SCAN": 2.34, "PBEsol": 2.37, "RPBE": 1.858, "r2SCAN+rVV10": 2.66}], "agreement": {"margin": 0.03, "all methods": {"on_each_member's_sign": {"agree": 7, "disagree": 0}, "on_each_pair's_order": {"agree": 17, "disagree": 0, "too_close_to_tell": 4}}, "PBEsol against r2SCAN": {"on_each_member's_sign": {"agree": 7, "disagree": 0}, "on_each_pair's_order": {"agree": 17, "disagree": 0, "too_close_to_tell": 4}, "mean_difference": 0.0401, "mean_absolute_difference_as_percent_of_the_mean_size": 1.8, "mean_absolute_difference_in_changes_between_members_as_percent_of_their_mean_size": 10.2}, "RPBE against r2SCAN": {"on_each_member's_sign": {"agree": 7, "disagree": 0}, "on_each_pair's_order": {"agree": 17, "disagree": 0, "too_close_to_tell": 4}, "mean_difference": -0.446, "mean_absolute_difference_as_percent_of_the_mean_size": 20.1, "mean_absolute_difference_in_changes_between_members_as_percent_of_their_mean_size": 21.4}, "r2SCAN+rVV10 against r2SCAN": {"on_each_member's_sign": {"agree": 7, "disagree": 0}, "on_each_pair's_order": {"agree": 18, "disagree": 0, "too_close_to_tell": 3}, "mean_difference": 0.317, "mean_absolute_difference_as_percent_of_the_mean_size": 14.3, "mean_absolute_difference_in_changes_between_members_as_percent_of_their_mean_size": 2.9}}}, {"quantity": "the rigid work of separation, in J/m²", "methods_and_checks": ["The work of separation is the energy to part the crystal at a cut, per unit area, and so is the sum of the two new faces' energies. The rigid one moves the two sides apart with no atom relaxed, and the traction is its slope with the opening. r²SCAN relaxed a member in VASP 6.6.1 (a patched build), and any other functional is a single point on its structures, strained to its own lattice but for HSE06 and r²SCAN+rVV10. The main method missed its check against published measurements, most of them taken from abstracts or at second hand: Griffith's toughness was off by 64% (1.3 MPa√m) at the median of 12 measured planes of metallic crystals, and too low in 9, as plastic flow adds to the real one, and the order was right in 60% of the pairs whose measurements differ by over 30%. The plane of lowest toughness was one that is seen to cleave most readily in 36 of 47 crystals."], "members": [{"member": "(1 1 1)", "r2SCAN": 1.888, "PBEsol": 1.948, "RPBE": 1.508, "r2SCAN+rVV10": 2.2}, {"member": "(1 0 0)", "r2SCAN": 2.18, "PBEsol": 2.19, "RPBE": 1.729, "r2SCAN+rVV10": 2.48}, {"member": "(1 1 0)", "r2SCAN": 2.33, "PBEsol": 2.38, "RPBE": 1.893, "r2SCAN+rVV10": 2.64}, {"member": "(3 1 1)", "r2SCAN": 2.3, "PBEsol": 2.34, "RPBE": 1.842, "r2SCAN+rVV10": 2.62}, {"member": "(2 1 0)", "r2SCAN": 2.44, "PBEsol": 2.47, "RPBE": 1.958, "r2SCAN+rVV10": 2.75}, {"member": "(2 1 1)", "r2SCAN": 2.24, "PBEsol": 2.29, "RPBE": 1.79, "r2SCAN+rVV10": 2.56}, {"member": "(3 1 0)", "r2SCAN": 2.43, "PBEsol": 2.45, "RPBE": 1.945, "r2SCAN+rVV10": 2.74}], "agreement": {"margin": 0.03, "all methods": {"on_each_member's_sign": {"agree": 7, "disagree": 0}, "on_each_pair's_order": {"agree": 19, "disagree": 0, "too_close_to_tell": 2}}, "PBEsol against r2SCAN": {"on_each_member's_sign": {"agree": 7, "disagree": 0}, "on_each_pair's_order": {"agree": 19, "disagree": 0, "too_close_to_tell": 2}, "mean_difference": 0.0371, "mean_absolute_difference_as_percent_of_the_mean_size": 1.6, "mean_absolute_difference_in_changes_between_members_as_percent_of_their_mean_size": 10.2}, "RPBE against r2SCAN": {"on_each_member's_sign": {"agree": 7, "disagree": 0}, "on_each_pair's_order": {"agree": 19, "disagree": 0, "too_close_to_tell": 2}, "mean_difference": -0.449, "mean_absolute_difference_as_percent_of_the_mean_size": 19.9, "mean_absolute_difference_in_changes_between_members_as_percent_of_their_mean_size": 18.4}, "r2SCAN+rVV10 against r2SCAN": {"on_each_member's_sign": {"agree": 7, "disagree": 0}, "on_each_pair's_order": {"agree": 19, "disagree": 0, "too_close_to_tell": 2}, "mean_difference": 0.312, "mean_absolute_difference_as_percent_of_the_mean_size": 13.8, "mean_absolute_difference_in_changes_between_members_as_percent_of_their_mean_size": 3.7}}}, {"quantity": "the peak of the rigid traction, in GPa", "methods_and_checks": ["The work of separation is the energy to part the crystal at a cut, per unit area, and so is the sum of the two new faces' energies. The rigid one moves the two sides apart with no atom relaxed, and the traction is its slope with the opening. r²SCAN relaxed a member in VASP 6.6.1 (a patched build), and any other functional is a single point on its structures, strained to its own lattice but for HSE06 and r²SCAN+rVV10. The main method missed its check against published measurements, most of them taken from abstracts or at second hand: Griffith's toughness was off by 64% (1.3 MPa√m) at the median of 12 measured planes of metallic crystals, and too low in 9, as plastic flow adds to the real one, and the order was right in 60% of the pairs whose measurements differ by over 30%. The plane of lowest toughness was one that is seen to cleave most readily in 36 of 47 crystals."], "members": [{"member": "(1 1 1)", "r2SCAN": 13.7, "PBEsol": 12.3, "RPBE": 10.9, "r2SCAN+rVV10": 14.1}, {"member": "(1 0 0)", "r2SCAN": 16.0, "PBEsol": 13.8, "RPBE": 12.3, "r2SCAN+rVV10": 16.3}, {"member": "(1 1 0)", "r2SCAN": 14.0, "PBEsol": 12.5, "RPBE": 11.1, "r2SCAN+rVV10": 14.4}, {"member": "(3 1 1)", "r2SCAN": 14.8, "PBEsol": 13.0, "RPBE": 11.5, "r2SCAN+rVV10": 15.2}, {"member": "(2 1 0)", "r2SCAN": 14.6, "PBEsol": 12.6, "RPBE": 11.2, "r2SCAN+rVV10": 15.0}, {"member": "(2 1 1)", "r2SCAN": 14.2, "PBEsol": 12.5, "RPBE": 11.1, "r2SCAN+rVV10": 14.6}, {"member": "(3 1 0)", "r2SCAN": 15.1, "PBEsol": 13.0, "RPBE": 11.5, "r2SCAN+rVV10": 15.4}], "agreement": {"margin": 0.3, "all methods": {"on_each_member's_sign": {"agree": 7, "disagree": 0}, "on_each_pair's_order": {"agree": 12, "disagree": 0, "too_close_to_tell": 9}}, "PBEsol against r2SCAN": {"on_each_member's_sign": {"agree": 7, "disagree": 0}, "on_each_pair's_order": {"agree": 13, "disagree": 0, "too_close_to_tell": 8}, "mean_difference": -1.81, "mean_absolute_difference_as_percent_of_the_mean_size": 12.4, "mean_absolute_difference_in_changes_between_members_as_percent_of_their_mean_size": 40.2}, "RPBE against r2SCAN": {"on_each_member's_sign": {"agree": 7, "disagree": 0}, "on_each_pair's_order": {"agree": 12, "disagree": 0, "too_close_to_tell": 9}, "mean_difference": -3.26, "mean_absolute_difference_as_percent_of_the_mean_size": 22.3, "mean_absolute_difference_in_changes_between_members_as_percent_of_their_mean_size": 45.4}, "r2SCAN+rVV10 against r2SCAN": {"on_each_member's_sign": {"agree": 7, "disagree": 0}, "on_each_pair's_order": {"agree": 17, "disagree": 0, "too_close_to_tell": 4}, "mean_difference": 0.371, "mean_absolute_difference_as_percent_of_the_mean_size": 2.5, "mean_absolute_difference_in_changes_between_members_as_percent_of_their_mean_size": 5.2}}}, {"quantity": "Griffith's toughness at its least, in MPa√m", "methods_and_checks": ["The work of separation is the energy to part the crystal at a cut, per unit area, and so is the sum of the two new faces' energies. The rigid one moves the two sides apart with no atom relaxed, and the traction is its slope with the opening. r²SCAN relaxed a member in VASP 6.6.1 (a patched build), and any other functional is a single point on its structures, strained to its own lattice but for HSE06 and r²SCAN+rVV10. The main method missed its check against published measurements, most of them taken from abstracts or at second hand: Griffith's toughness was off by 64% (1.3 MPa√m) at the median of 12 measured planes of metallic crystals, and too low in 9, as plastic flow adds to the real one, and the order was right in 60% of the pairs whose measurements differ by over 30%. The plane of lowest toughness was one that is seen to cleave most readily in 36 of 47 crystals."], "members": [{"member": "(1 1 1)", "r2SCAN": 0.487}, {"member": "(1 0 0)", "r2SCAN": 0.51}, {"member": "(1 1 0)", "r2SCAN": 0.53}, {"member": "(3 1 1)", "r2SCAN": 0.53}, {"member": "(2 1 0)", "r2SCAN": 0.54}, {"member": "(2 1 1)", "r2SCAN": 0.52}, {"member": "(3 1 0)", "r2SCAN": 0.53}]}]}